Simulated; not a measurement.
{"material": "amorphous Ta₇₆Lu₁₃Sc₁₁ oxide", "family": "amorphous high-κ oxides", "design": {"base": "Ta", "second": "Lu", "second_percent": 13, "third": "Sc", "third_percent": 11, "fourth": null, "fourth_percent": 0, "nitrogen": 0}, "nominal_atomic_percent": {"Lu": 3.99, "O": 69.33, "Sc": 3.37, "Ta": 23.31}, "method": "One cell of this glass, which learned potentials quenched from the melt and DFT then relaxed. One cell's values scatter about the glass's. Springs kept the hot anions from pairing. So fast a quench leaves more disorder than a real glass has, and the composition may really crystallise or unmix. VASP then calculated the cells in r²SCAN+rVV10 at one k-point, without spin. A cell counts as relaxed if no force is over 0.15 eV/Å. A learned potential proposes how the ions follow a strain or a field, and directions in which it slides are pinned. That can leave one cell's modulus a fifth too high. The moduli are Voigt's averages, an upper bound. Neighbours are counted within 1.32 times the cation's usual distance to its three nearest anions, and their means are over the cations. The mean bond length averages each kind of bond's median. The formation energy is from the elements' crystals and molecules, whose runs had their own cutoff and k-meshes, with no correction. The electrons' responses are plain r²SCAN's. The spectrum is of independent electrons on a finer mesh, with the empty bands raised by HSE06's shift. Tauc's line is fitted where α is 30,000 to 200,000 per cm, and no gap is given where it ends well below the cells' lowest transitions. The index is at 633 nm, from ε∞ in a finite field, with that spectrum's dispersion.", "check_against_measurements": {"summary": "Against measurements on dense films and bulk glasses of oxides and oxynitrides, this method's mean error, and its root-mean-square error in a change, were: density 1% low and 5% (45 cases); Young's modulus 18% low and 21% (29 cases); index 1% high and 3% (34 cases); dielectric constant κ 3% low and 37% (76 cases); Tauc gap 13% low and 23% (31 cases, and 1 with no value). Over amorphous materials of all sorts, they were 1% high and 2% for 50 bond lengths, and 1% high and 13% for 53 coordination numbers. No formation energy or thermal conductivity was compared.", "properties": {"density": {"bar": "met", "least_change_taken_as_resolved": "12%"}, "Young's modulus": {"bar": "missed, with an error in a change of 21% (23% among films), against a bar of 11% and 64% for predicting no change", "least_change_taken_as_resolved": "26%"}, "refractive index": {"bar": "missed, with an error in a change of 4.1% among films, against a bar of 3.5% and 19% for predicting no change", "least_change_taken_as_resolved": "7%"}, "dielectric constant κ": {"bar": "missed, with an error in a change of 37% (45% among films), against a bar of 15% and 90% for predicting no change", "least_change_taken_as_resolved": "57%"}, "Tauc gap": {"bar": "missed, with an error in a change of 23%, against a bar of 9% and 39% for predicting no change", "least_change_taken_as_resolved": "26%"}, "mean bond length": {"bar": "missed, with an error in a change of 2.7% among films, against a bar of 2% and 22% for predicting no change", "least_change_taken_as_resolved": "4%"}, "mean coordination number": {"bar": "missed, with an error in a change of 13% (15% among films), against a bar of 10% and 69% for predicting no change", "least_change_taken_as_resolved": "17%"}}}, "atoms_in_the_cell": {"Lu": 4, "O": 68, "Sc": 3, "Ta": 23}, "density_g_per_cm3": 7.447, "youngs_modulus_gpa": 95.245, "mean_coordination": 5.9, "mean_bond_length_angstrom": 2.014, "formation_energy_ev_per_atom": -3.183, "bulk_modulus_gpa": 76.447, "shear_modulus_gpa": 36.85, "failures": [], "structure_from_the_learned_potential": {"cubic_cell_side_angstrom": 11.199, "positions_angstrom": {"Lu": [[7.319, 2.997, 6.071], [2.423, 4.456, 4.739], [8.532, 6.193, 0.041], [4.037, 9.249, 8.824]], "O": [[2.412, 9.268, 7.352], [7.701, 9.831, 9.041], [2.833, 8.25, 1.907], [10.308, 7.614, 3.294], [6.096, 4.314, 1.826], [2.795, 5.056, 6.876], [8.436, 1.075, 8.766], [0.996, 7.244, 10.11], [1.578, 9.051, 4.426], [7.587, 7.948, 4.339], [9.546, 2.29, 4.784], [9.24, 10.283, 6.908], [1.29, 1.909, 8.627], [8.05, 0.936, 5.958], [1.505, 1.14, 1.039], [7.839, 0.283, 0.033], [4.53, 5.373, 4.816], [7.33, 4.817, 4.347], [7.029, 6.072, 9.668], [1.134, 3.077, 3.387], [0.203, 3.931, 6.872], [8.19, 6.549, 2.155], [0.652, 9.551, 1.646], [9.985, 2.073, 1.565], [9.947, 4.572, 3.317], [10.053, 2.977, 9.56], [9.248, 6.557, 5.578], [1.502, 6.25, 4.031], [5.606, 9.344, 10.626], [1.473, 3.977, 0.923], [3.032, 5.64, 10.842], [3.634, 3.881, 2.989], [9.221, 9.915, 4.402], [1.315, 9.942, 10.265], [10.88, 0.645, 3.476], [2.361, 2.621, 5.932], [8.639, 4.155, 7.391], [4.329, 10.528, 1.581], [7.06, 9.643, 6.098], [3.397, 0.166, 9.344], [6.26, 5.071, 7.058], [3.954, 2.565, 0.671], [8.669, 8.288, 0.157], [3.827, 2.846, 8.351], [5.307, 10.608, 4.344], [6.085, 1.609, 1.948], [5.754, 2.667, 4.53], [5.384, 4.27, 10.381], [3.281, 1.34, 3.171], [4.553, 6.967, 8.684], [4.791, 7.97, 6.034], [9.323, 10.372, 1.766], [5.738, 1.538, 10.254], [9.538, 5.994, 8.839], [10.343, 5.203, 0.06], [7.82, 7.644, 7.35], [10.575, 0.507, 10.861], [0.987, 4.653, 9.21], [5.048, 8.117, 3.175], [7.821, 3.012, 11.154], [10.797, 8.384, 6.422], [0.299, 0.025, 6.062], [3.477, 8.4, 10.779], [5.451, 6.909, 0.639], [6.284, 1.685, 7.457], [5.46, 10.678, 7.987], [0.884, 6.863, 1.316], [6.726, 9.27, 1.655]], "Sc": [[4.488, 6.068, 6.78], [8.543, 8.655, 2.411], [1.527, 0.692, 10.133]], "Ta": [[4.867, 0.523, 2.863], [9.004, 1.612, 10.447], [10.415, 4.346, 8.385], [1.651, 8.487, 0.15], [9.756, 0.297, 5.261], [4.728, 6.026, 10.342], [5.45, 4.229, 3.628], [10.905, 0.025, 1.588], [1.015, 7.688, 3.069], [5.79, 8.791, 4.757], [2.501, 2.65, 1.782], [4.735, 8.62, 1.28], [7.432, 9.691, 10.913], [2.059, 3.287, 7.575], [8.823, 8.523, 5.959], [7.739, 5.878, 7.961], [4.807, 1.303, 8.717], [5.972, 2.94, 0.453], [7.376, 11.061, 7.552], [10.517, 2.743, 3.21], [1.056, 9.484, 6.152], [0.956, 5.463, 10.994], [8.782, 5.942, 3.855]]}}, "structure_relaxed_by_dft": {"cubic_cell_side_angstrom": 11.07, "positions_angstrom": {"Lu": [[7.157, 2.972, 5.905], [2.362, 4.251, 4.767], [7.852, 5.729, 0.3], [4.12, 9.068, 8.656]], "O": [[2.303, 9.236, 7.43], [7.845, 9.793, 9.013], [2.899, 8.01, 1.945], [10.116, 7.396, 3.48], [6.064, 4.392, 1.735], [2.894, 4.969, 6.875], [8.292, 1.227, 8.661], [0.892, 7.233, 10.072], [1.717, 8.806, 4.477], [7.466, 7.803, 4.419], [9.353, 2.229, 4.45], [9.224, 10.226, 6.771], [1.17, 1.896, 8.442], [8.004, 0.966, 5.857], [1.427, 1.176, 1.003], [7.776, 0.429, 0.053], [4.506, 5.315, 4.754], [7.222, 4.603, 4.261], [7.245, 5.886, 9.349], [1.096, 2.998, 3.363], [0.524, 3.839, 6.498], [7.918, 6.477, 2.333], [0.672, 9.239, 1.979], [9.693, 2.224, 1.26], [9.822, 4.517, 3.194], [9.946, 3.062, 9.416], [8.992, 6.339, 5.715], [1.443, 6.046, 4.156], [5.655, 9.313, 10.59], [1.129, 3.9, 0.898], [2.797, 5.653, 10.963], [3.524, 3.955, 2.847], [9.059, 9.801, 4.204], [1.118, 9.967, 10.799], [10.656, 0.595, 3.107], [2.776, 2.428, 6.003], [8.687, 3.928, 7.097], [4.272, 10.466, 1.727], [7.028, 9.61, 6.014], [3.324, 0.084, 9.221], [6.349, 5.019, 6.85], [3.807, 2.64, 0.53], [8.305, 7.917, 0.233], [3.807, 2.858, 8.592], [5.134, 10.554, 4.431], [5.97, 1.67, 1.876], [5.513, 2.52, 4.306], [5.265, 4.393, 10.287], [3.14, 1.414, 3.103], [4.466, 6.843, 8.623], [4.733, 7.969, 6.152], [9.294, 9.987, 1.26], [5.722, 1.514, 10.126], [9.823, 5.872, 8.26], [9.934, 5.344, 0.014], [7.794, 7.703, 7.388], [10.481, 0.585, 10.558], [1.02, 4.56, 9.078], [5.055, 8.032, 3.206], [7.662, 3.26, 10.972], [10.682, 8.254, 6.295], [0.339, 0.058, 5.761], [3.472, 8.32, 10.665], [5.486, 6.865, 0.64], [6.096, 1.691, 7.284], [5.543, 10.524, 7.984], [0.826, 6.704, 1.419], [6.692, 9.306, 1.788]], "Sc": [[4.57, 5.976, 6.717], [8.435, 8.491, 2.391], [1.486, 0.725, 9.958]], "Ta": [[4.786, 0.684, 2.996], [8.923, 1.783, 10.415], [10.431, 4.144, 7.966], [1.691, 8.263, 0.354], [9.647, 0.31, 5.015], [4.447, 6.061, 10.348], [5.352, 4.203, 3.509], [10.94, 10.848, 1.3], [0.96, 7.486, 3.191], [5.712, 8.759, 4.81], [2.385, 2.727, 1.707], [4.788, 8.629, 1.347], [7.516, 9.605, 10.858], [2.232, 3.211, 7.545], [8.723, 8.44, 5.917], [7.928, 5.817, 7.667], [4.759, 1.234, 8.617], [5.829, 2.924, 0.394], [7.433, 11.026, 7.525], [10.365, 2.692, 2.919], [1.058, 9.392, 6.105], [0.666, 5.402, 10.796], [8.678, 5.821, 3.901]]}}, "run_times": ["melt and quench on the learned potential PET-MAD-S 1.6 (with VASP's single points, to correct its pressure), 6 runs (98 to 104 atoms): 4,521 to 7,981 s each on 4 vCPUs (Intel Xeon).", "r²SCAN+rVV10 relaxation in VASP, 6 runs (98 to 104 atoms): 3,252 to 10,303 s each on 16 vCPUs (AMD EPYC).", "r²SCAN response to a field in VASP, 4 runs (98 to 104 atoms): 2,107 to 4,803 s each on 16 vCPUs (AMD EPYC, Intel Xeon).", "r²SCAN+rVV10 force constants in VASP, 4 runs (98 to 104 atoms): 781 to 1,592 s each on 16 vCPUs (AMD EPYC, Intel Xeon).", "r²SCAN+rVV10 elastic constants in VASP, 5 runs (98 to 104 atoms): 1,306 to 2,772 s each on 16 vCPUs (AMD EPYC, Intel Xeon).", "HSE06 levels in VASP, 4 runs (98 to 104 atoms): 267 to 652 s each on 16 vCPUs (AMD EPYC, Intel Xeon).", "r²SCAN optical spectrum in VASP, 4 runs (98 to 104 atoms): 747 to 1,289 s each on 16 vCPUs (AMD EPYC, Intel Xeon).", "r²SCAN+rVV10 elastic constants in VASP, with no result: 1,381 s on 16 vCPUs (Intel Xeon)."]}